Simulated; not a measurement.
{"series": "one dangling bond's passivants (at H193, a dangling bond on O, backed by two Hf) in a stack of amorphous HfO₂ on monolayer WS₂, by the passivant", "what_changes": "the passivant", "about": "These values are gathered from the members' own records, and the series may have further members that aren't given here. A pair of members is compared in the methods that have both. The methods disagree on it if two put it in opposite orders, each by more than any stated margin, and it's otherwise too close to tell if one is within that margin. Signs are counted likewise. A percentage is null where the mean size is within the margin. Agreement between methods doesn't show that they're right.", "quantities": [{"quantity": "the energy that passivation takes up, in eV, with atoms exchanged with their elements and the Fermi level at mid-gap in monolayer WS₂", "methods_and_checks": ["Plane-wave PAW DFT, with waves that fade out about a cutoff of 510 eV and end at 561, the one k-point (¼, ¼, ¼) and 0.01 eV of Gaussian smearing. The meta-GGA r²SCAN and the screened hybrid HSE06 each relaxed all the atoms, at a fixed lattice. In this stack r²SCAN has rVV10 and HSE06 has D3(BJ), and the others have no dispersion. In the model that corrects for periodic images, the sheet has its bulk crystal's permittivities over one layer's spacing, and a further 0.6 Å of vacuum, with smoothed edges, parts it from the insulator on each side. That width was fitted to the far atoms' potentials in 58 charged states of such stacks with glasses, and in five with h-BN. The learned potential PET-MAD proposed the forms. Each defect is in its lowest held charge, and a group such as OH is whole unless a note says otherwise. A layer's band edges are calculated apart, in the same functional on a k-mesh, and lined up by the potential at its inner atoms. They are the bulk material's, and lack a thin layer's confinement, though a monolayer's are those of the lone sheet. A crystal's have r²SCAN's shift from spin–orbit coupling, which nothing else has, and a glass's lie in the tails of its bands. Against 10 measured activation energies of H₂'s reaction with dangling bonds and of the H's loss, with zero-point terms, HSE06 was 0.35 eV off on average (16% of their size). That missed our marks, but beat predicting no change between like cases. The others' mean misses were: HISS 0.36 eV (17%), r²SCAN 0.39 eV (18%). At the Si and Ge of a channel, its barriers counted from H₂ in the gas were on average 0.33 eV too low (21%), and its energies to free an H atom 0.48 eV too high (18%). Some of the measured barriers count from H₂ dissolved in the oxide, which could move that first error by 0.1 eV (6%) either way. Those are all in Si, SiGe, SiC or SiO₂, and no other material's, passivant's or step's energy was checked. r²SCAN's anharmonic X–H stretches were on average 2.6% from 12 measured ones, some of them on free surfaces. That failed our check, as it did no better between like cases than predicting no change. Against 10 measured levels of dangling bonds at Si and SiC under SiO₂, HSE06 was 0.58 eV off on average (28% of the gap). That failed our check, as it did no better between like cases than predicting no change. On Si its +1/0 levels were on average 0.31 eV too low (28%), and its 0/−1 levels 0.13 eV too high (12%). On SiC those of a C adatom over a second-layer C, which may not be the measured centre, were 2.01 eV too high (62%). Against 46 measured levels of main-group defects in bulk crystals, placed in the middle of such stacks' channels, HSE06 gave a value for 43, and was 0.13 eV off on average (7% of the gap). That missed our marks, but beat predicting no change between like cases. Against 24 measured levels of transition metals placed likewise, HSE06 was 0.18 eV off on average (13% of the gap). That passed our check. Against 9 measured levels in insulators, which are less surely assigned, HSE06 gave a value for 7, and was 0.54 eV off on average (8% of the insulator's calculated gap), mostly too low. That missed our marks, but beat predicting no change between like cases. Against 36 measured valence offsets at insulators, HSE06 was 0.73 eV off on average (36% of their size), mostly too low. That missed our marks, but beat predicting no change between like cases. HSE06's isotropic hyperfine couplings were a median of 22% from 9 measured ones. That missed our marks, but beat predicting no change between like cases."], "members": [{"member": "Cl in place of the O", "note": "At mid-gap HSE06 has the charge −1 when bare, and 0 with the passivant.", "HSE06": 0.14, "HISS": 0.42, "r²SCAN": 0.53}, {"member": "F in place of the O", "note": "At mid-gap HSE06 has the charge −1 when bare, and 0 with the passivant.", "HSE06": -2.05, "HISS": -2.31, "r²SCAN": -1.9}, {"member": "H", "note": "At mid-gap HSE06 has the charge −1 when bare, and 0 with the passivant.", "HSE06": -1.59, "HISS": -1.7, "r²SCAN": -1.32}], "agreement": {"margin": 0.05, "all methods": {"on_each_member's_sign": {"agree": 3, "disagree": 0}, "on_each_pair's_order": {"agree": 3, "disagree": 0}}, "HISS against HSE06": {"on_each_member's_sign": {"agree": 3, "disagree": 0}, "on_each_pair's_order": {"agree": 3, "disagree": 0}, "mean_difference": -0.03, "mean_absolute_difference_as_percent_of_the_mean_size": 17.2, "mean_absolute_difference_in_changes_between_members_as_percent_of_their_mean_size": 24.7}, "r²SCAN against HSE06": {"on_each_member's_sign": {"agree": 3, "disagree": 0}, "on_each_pair's_order": {"agree": 3, "disagree": 0}, "mean_difference": 0.27, "mean_absolute_difference_as_percent_of_the_mean_size": 21.4, "mean_absolute_difference_in_changes_between_members_as_percent_of_their_mean_size": 11.0}}}]}